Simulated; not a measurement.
{"formula": "La6Sn2AsSe3", "space_group": "C2/m", "property": "Mössbauer parameters", "of": {"nucleus": "119Sn"}, "method": {"name": "r²SCAN+rVV10", "program": "dft", "known_error": "In our tests its isomer shifts missed 27 measured ones by 0.12 mm/s on average, and its splittings were typically a quarter off, and too large for tin(II)."}, "notes": ["The parameters are for atoms at rest. Velocities are for the γ ray of 23.87 keV. The splitting has the sign of eQVzz, for the excited level's tabulated quadrupole moment Q of −132 mb (Stone, IAEA, INDC(NDS)-0833, 2021).", "The isomer shift is against CaSnO₃ or SnO₂, from the density at the nucleus by a straight line that is fitted to the measured shifts of 27 sites. How well it ranks similar crystals hasn't been tested.", "Spin–orbit coupling is left out, which can move the gradients at and beside Sn. In our tests it moved some heavy elements' by next to nothing, and Bi's in Bi₂Se₃ by over half."], "caution": "Some of these results are doubtful; see the notes after them.", "structure": {"cell": {"a": 19.324, "b": 4.45, "c": 8.863, "beta": 102.75}, "sites": [["La", "4i", 0.164, 0, 0.0774], ["La", "4i", 0.1646, 0, 0.5864], ["La", "4i", 0.5005, 0, 0.7581], ["Sn", "4i", 0.3339, 0, 0.6688], ["As", "2a", 0, 0, 0], ["Se", "2c", 0, 0, 0.5], ["Se", "4i", 0.3339, 0, 0.166]], "relaxed_in": "r²SCAN+rVV10", "starting_structure": "a guess, made by putting other elements into a known structure and scaling its cell"}, "values": {"sites": {"Sn": {"isomer_shift_mm_per_s": 2.01, "quadrupole_splitting_mm_per_s": 0.05}}}, "ground_state": {"method": "r²SCAN+rVV10", "program": "dft", "energy_above_hull_meV_per_atom": 30, "magnetic_order": "none"}, "notes_on_the_results": {"notes": ["At Sn, a coarser mesh of k-points changes the quadrupole splitting by 0.02 mm/s.", "So its gradient, in 10²¹ V/m², isn't given as a value: Vzz = −0.58 at 41° to its shortest bond (to La) and η = 0.04.", "By Löwdin's projections, Sn's valence shell holds 1.38 s and 3.20 p electrons, of which the p orbital along the axis of Vzz holds 1.06 electrons, and the two across it 1.07 each on average. These counts move charge from anions to cations, so they compare only between sites with like neighbours, and to about 0.03 electron. In our tests an imbalance of under 0.2 electron followed the gradient poorly. In a few test crystals an s electron was worth about +3.6 mm/s of shift, and a p electron −0.4."]}, "run_times": {"this_property": ["r²SCAN+rVV10 single point with electric field gradients, 2 runs (12 atoms): 24 s (270 k-points) and 29 s (588 k-points) on 16 vCPUs (AMD EPYC).", "r²SCAN+rVV10 single point (12 atoms, 270 k-points): 33 s on 16 vCPUs (AMD EPYC).", "Together these used 23 vCPU-minutes."]}}